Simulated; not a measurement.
{"formula": "BaRhCu2", "space_group": "R3m", "property": "relaxed structure and formation energy", "method": {"name": "r²SCAN", "program": "dft", "known_error": "On alloys and other crystals with few anions or none in our tests, it missed measured formation enthalpies by 0.05 eV per atom and volumes by 1.5% on average. Its competing phases and elements may have used any of our builds. Put on one zero, their energies agreed within 0.13 meV per atom in nine of ten, but about one magnetic run in fifty ended in another state."}, "notes": ["A learned potential took the relaxation's first steps, and DFT finished it. No distortion of lower symmetry was looked for, except any that an order of spins or orbitals brings, so the crystal may be unstable against one.", "The hull is built from a list of measured and predicted phases of these elements, in the same method. Most of those were relaxed by a learned potential and then loosely by DFT, which in a few left the potential's cell as it was.", "In our tests the cohesive energies of 22 transition metals missed by 0.4 eV per atom on average, and a compound carries its elements' errors in proportion.", "The states at the Fermi level are averaged over about 0.1 eV.", "A label such as Cu1 counts that element's sites, in the structure's order.", "The formation energy is relative to bcc Ba, fcc Rh and fcc Cu.", "Our list of phases has no other structure of this formula, so none was compared."], "structure": {"cell": {"a": 4.318, "c": 16.189}, "sites": [["Ba", "3a", 0, 0, 0], ["Rh", "3a", 0, 0, 0.1816], ["Cu", "3a", 0, 0, 0.5025], ["Cu", "3a", 0, 0, 0.8173]], "relaxed_in": "r²SCAN", "before_relaxation": {"source": "a calculated one from the Alexandria database", "space_group": "R3m", "cell": {"a": 4.362, "c": 16.413}, "sites": [["Ba", "3a", 0, 0, 0], ["Rh", "3a", 0, 0, 0.1856], ["Cu", "3a", 0, 0, 0.5032], ["Cu", "3a", 0, 0, 0.8163]]}}, "values": {"formation_energy_eV_per_atom": -0.121, "energy_above_hull_meV_per_atom": 0, "cohesive_energy_eV_per_atom": 3.94, "band_gap_eV": 0.0, "states_at_fermi_level_per_eV_per_atom": 0.45, "unenhanced_sommerfeld_coefficient_mJ_per_K2_per_mol_of_atoms": 1.05, "density_g_per_cm3": 7.0, "volume_Å3_per_atom": 21.78, "magnetic_order": "none", "dimensions_of_bonding": 3, "is_polar": true, "nearest_neighbours_Å": {"Rh–Cu": 2.5, "Cu–Cu": 2.51, "Ba–Rh": 2.94}, "neighbours": {"Ba": "4 Rh (1 at 2.94 and 3 at 3.50 Å) and 10 Cu (1 at 2.96 and 9 at 3.49 to 3.70 Å)", "Rh": "6 Cu (3 at 2.50 and 3 at 2.54 Å) and 4 Ba (1 at 2.94 and 3 at 3.50 Å)", "Cu1": "3 Rh at 2.50 Å, 3 Cu at 2.51 Å and 6 Ba (3 at 3.64 and 3 at 3.70 Å) [distorted icosahedron]", "Cu2": "3 Cu at 2.51 Å, 3 Rh at 2.54 Å and 4 Ba (1 at 2.96 and 3 at 3.49 Å)"}, "lowest_mixture_of_other_formulas": [{"formula": "BaRh2Cu", "space_group": "R3m", "share_of_atoms": 0.333, "formation_energy_eV_per_atom": -0.147, "structure_is_from": "Alexandria"}, {"formula": "Ba2RhCu", "space_group": "P6_3/mmc", "share_of_atoms": 0.333, "formation_energy_eV_per_atom": -0.206, "structure_is_from": "OQMD"}, {"formula": "Cu", "share_of_atoms": 0.333}], "energy_above_that_mixture_meV_per_atom": -3}, "notes_on_the_results": {"notes": ["The relaxed crystal is itself among the listed phases, one from Alexandria.", "No lower state came from starting with parallel or opposed spins."]}, "run_times": {"relaxation_and_ground_state": ["The learned potential PET-MAD, first guess at the structure, which DFT may not use (4 atoms): 14 s on 4 vCPUs (AMD EPYC).", "r²SCAN single point, 7 runs: from 7 s (4 atoms, 432 k-points, light settings) to 25 s (8 atoms, 256 k-points, spin-polarised, light settings) on 4 vCPUs (AMD EPYC), summing to 83 s.", "r²SCAN single point, 2 runs (8 atoms, spin-polarised, light settings): 14 s (216 k-points) and 17 s (256 k-points) on 16 vCPUs (AMD EPYC).", "r²SCAN relaxation (4 atoms, 500 k-points, 6 steps): 17 s on 4 vCPUs (AMD EPYC).", "r²SCAN relaxation (4 atoms, 2,560 k-points, 5 steps): 16 s on 16 vCPUs (AMD EPYC).", "r²SCAN single point with band energies (4 atoms, 675 k-points, bands at 264 k-points): 24 s on 4 vCPUs (AMD EPYC).", "Together these used 22 vCPU-minutes."]}}